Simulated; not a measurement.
{"film": "amorphous InGaZnO₄", "defect": "one H in an oxygen vacancy", "method": "Plane-wave PAW DFT in VASP 6.6.1, with the potentials In_d, Ga_d_GW, Zn, O and H, at 450 eV, in a periodic amorphous cell of about 72 metal atoms, made self-consistent at the one k-point (¼, ¼, ¼). Each run begins with a rough one in PBEsol, which in a charged cell gives a BRMIX warning, as it starts from neutral atoms. Every run is a single point at a structure that r²SCAN relaxed in our DFT code, in a cell that a learned potential had quenched. A defect's structure is a minimum from a search about one site. It needn't be the lowest there, nor its charge the stable one. The cell has one defect for about 100 O, and a uniform background cancels any charge. Its O are matched to the perfect film's by the least movement, which also names any vacant site, and a distance from the defect is from the nearest of that site and its H. r²SCAN and LAK are meta-GGAs, and HSE06 is a screened hybrid. A quadrupole coupling, as NMR sees it, is C_Q = eQV_zz/h, where V_zz is the largest principal value in size of the electric field gradient at the nucleus, with the atoms at rest and no spin. η is that tensor's asymmetry, from 0 to 1, and near 1 the sign of C_Q means little. Q is 2.85783 for ²H, −25.58 for ¹⁷O, 772 for ¹¹⁵In, 107 for ⁷¹Ga and 122 for ⁶⁷Zn, in mb (Pyykkö, Mol. Phys. 116, 1328, 2018), the last good to 8%. The cores are frozen, so their polarisation is left out. The atoms described are any H, any hydroxyl's O, the nearest metal to any H on metal and, where electrons are trapped, the nearby metal or pair of metals whose spheres gain most s electrons in r²SCAN. Beside an H, those must also match the metals that hold the electrons in our DFT code. If that leaves no O or no metal, the most changed one is added, which is that within 4 Å whose 1s level the defect moves most, up or down. In, Ga and Zn count as bonded to O within 2.65, 2.35 and 2.5 Å, and to H within 2.45, 2.2 and 2.25, and H to O within 1.3.", "film's_making": "The film is modelled by 8 cubic, periodic and stoichiometric cells of 168 atoms, with no surface and no hydrogen of their own. A learned potential cooled each from a melt, at 10 K/ps from 1,900 to 700 K, at no pressure. r²SCAN relaxed the cells to zero pressure, though a cube keeps a shear stress of about 1 GPa, and aged them: it put a vacancy (neutral, and +2) or a proton at each O, or a hydride beside each metal atom, relaxed, undid that and relaxed again, and kept any form that was over 0.04 eV lower with no O–O or metal–metal bond. A wider search can still find lower ones. A sputtered or ALD film isn't made so, and its structure may differ.", "known_errors": "Against PySCF's r²SCAN with all electrons in 11 small molecules, the gradients at In, Ga and Zn were on average 10 to 12% too small with the usual potentials, and 2 to 4% with semicore ones, which free the next s and p shells. With either they were about 4% too small at O, and 3% too large at H. In four cells of amorphous InGaZnO₄, semicore potentials raised In's by 10%, Ga's by 9% and Zn's by 4%. No value here is corrected for that. In five defects' cells with the usual potentials, a cutoff of 600 eV or four k-points moved an element's in r²SCAN by under 1% on average. No larger cell was tried, and no second code has repeated a film.", "lab_check": "Against seven measured couplings of Zn, Ga and O in crystalline oxides and hydroxides, r²SCAN's median miss was 20%, which misses our bar of 15%, LAK's 20% and HSE06's 18%. r²SCAN's were 20 to 26% too small at three Ga, 43% at the one Zn, and up to 17% too large at three O. With semicore potentials, which we tried afterwards, its median miss was 18%. We found none at In or H, or in a film.", "series": "Quadrupole couplings: single H atoms in oxygen vacancies in amorphous InGaZnO₄", "cell": {"name": "cell 2, site 83", "atoms_with_no_defect": "In24 Ga24 Zn24 O96", "side_Å": 12.93, "film's_density_g/cm³": 5.84}, "charge": "+1", "hydrogen_is": "H on metal", "metals_about_the_vacant_site_in_the_perfect_film": "InGaZn2", "atoms_within_4_Å_of_the_defect_or_described_below,_by_their_numbers_in_this_cell,_xyz_in_Å": "the vacant site: 0.56 0.09 -0.45; H 167: 0.00 0.00 0.00; Ga 42: 0.11 1.10 1.11; In 2: 1.60 -1.92 0.09; O 103: 2.80 -0.53 -0.77; Zn 50: 2.13 0.80 -2.40; O 73: 0.04 -2.15 1.51; O 97: -0.60 2.68 0.38; O 157: -2.23 -0.08 -1.65; Zn 63: -1.94 1.81 -0.89; O 129: 2.12 2.34 -1.25; O 104: 1.78 1.37 1.83; O 96: -0.83 0.91 2.69; O 110: 0.38 1.34 -3.44; O 164: 0.54 -3.01 -1.50; Ga 34: -3.26 -0.72 -0.03; O 154: -2.32 -2.39 -0.35; In 19: -1.49 -2.19 -2.28; O 124: 2.73 -1.34 1.91; O 158: -3.36 1.18 0.28; Ga 27: -1.37 -3.24 0.98; In 12: 3.08 2.58 0.61; O 109: -0.15 -1.50 -3.75; O 78: 2.77 -0.77 -3.48; Zn 57: -2.80 0.83 2.50; Ga 28: 4.40 -0.43 0.22; Ga 41: 2.49 0.16 3.04; In 3: 0.51 4.00 -1.01; In 23: 1.61 -2.51 -3.27; O 144: -3.36 -0.97 1.89", "about_this_form": ["The film doesn't go back once this defect is undone, so its changes include a lasting rearrangement."], "nuclei": [{"nucleus": "²H of atom 167", "is": "an H on metal", "neighbours_(and_how_many_O_each_metal_has)": "Ga at 1.57 Å (3 O); nearest O at 2.62 and 2.77 Å", "C_Q_MHz": {"r²SCAN": 0.073, "LAK": 0.076, "HSE06": 0.074}, "η": {"r²SCAN": 0.13, "LAK": 0.13, "HSE06": 0.13}}, {"nucleus": "¹⁷O of atom 157", "is": "the most changed O within 4 Å", "neighbours_(and_how_many_O_each_metal_has)": "Ga at 2.03 Å (5 O), Zn at 2.06 Å (4 O), In at 2.09 Å (5 O), In at 2.32 Å (6 O)", "from_the_defect_Å": 2.78, "in_the_perfect_film": "Zn at 1.90 Å (5 O), In at 2.04 Å (5 O), In at 2.19 Å (6 O)", "moved_from_there_Å": 0.25, "in_the_perfect_film_in_r²SCAN": {"C_Q_MHz": 3.83, "η": 0.23}, "C_Q_MHz": {"r²SCAN": -2.35, "LAK": -2.21, "HSE06": -2.47}, "η": {"r²SCAN": 0.57, "LAK": 0.48, "HSE06": 0.6}}, {"nucleus": "⁷¹Ga of atom 42", "is": "the nearest metal to an H on metal", "neighbours": "O at 1.84, 1.85 and 1.87 Å; H at 1.57 Å; nearest metal Zn at 2.96 Å", "from_the_defect_Å": 1.57, "in_the_perfect_film": "O at 1.85, 1.85, 1.85 and 1.86 Å; nearest metal Zn at 2.82 Å", "moved_from_there_Å": 0.21, "in_the_perfect_film_in_r²SCAN": {"C_Q_MHz": 20.7, "η": 0.53}, "C_Q_MHz": {"r²SCAN": -19.7, "LAK": -19.4, "HSE06": -20.0}, "η": {"r²SCAN": 0.61, "LAK": 0.61, "HSE06": 0.6}}], "other_atoms_within_4_Å": {"columns": "the atom (and its neighbours), its distance from the defect in Å, C_Q in MHz in the perfect film in r²SCAN, the same here in r²SCAN, LAK and HSE06, and η here in r²SCAN", "rows": ["In 2 (5 O, was 6 O) 2.33 73 -257 -255 -273 0.72", "O 103 (InGaZn, was In2GaZn) 2.34 -3.06 5.63 5.32 5.80 0.45", "Zn 50 (5 O, was 4 O) 2.60 -31.4 -30.0 -30.7 -30.9 0.98", "O 73 (InGa2) 2.62 4.86 4.75 4.45 4.92 0.17", "O 97 (InGaZn2) 2.77 -2.71 -2.61 -2.55 -2.66 0.80", "Zn 63 (4 O, was 5 O) 2.80 -17.8 29.4 30.0 29.9 0.83", "O 129 (In3Zn) 2.86 1.29 1.55 1.49 1.58 0.95", "O 104 (InGa2, was InGa2Zn) 2.89 3.63 5.24 4.94 5.43 0.53", "O 96 (Ga2Zn) 2.96 -4.85 4.12 3.88 4.28 0.91", "O 110 (Ga2Zn) 3.24 4.42 5.77 5.38 5.99 0.18", "O 164 (In4) 3.27 -2.32 -2.38 -2.33 -2.40 0.23", "Ga 34 (5 O, was 4 O) 3.34 -16.5 8.0 8.0 8.3 0.76", "O 154 (InGa2) 3.35 5.12 4.13 3.82 4.36 0.67", "In 19 (6 O) 3.49 -159 -176 -174 -185 0.33", "O 124 (InGa2) 3.51 3.22 3.44 3.35 3.53 0.81", "O 158 (GaZn3, was GaZn2) 3.57 5.93 3.00 2.85 3.09 0.74", "Ga 27 (4 O) 3.65 16.6 13.5 13.5 14.0 0.30", "In 12 (6 O) 3.70 -150 -144 -142 -153 0.72", "O 109 (In2Ga) 3.72 5.23 5.43 5.02 5.71 0.55", "O 78 (In2Zn2) 3.84 2.96 2.68 2.54 2.79 0.09", "Zn 57 (5 O, was 4 O) 3.84 -22.9 -21.6 -22.0 -22.4 0.71", "Ga 28 (4 O) 3.93 28.2 14.5 14.7 14.9 0.16", "Ga 41 (4 O) 3.94 17.2 17.9 18.2 18.7 0.27", "In 3 (6 O) 3.95 124 104 102 112 0.29", "In 23 (5 O) 3.97 -164 -153 -150 -162 0.83", "O 144 (In2GaZn, was InGaZn) 3.98 3.85 2.46 2.34 2.56 0.40"]}, "run_times": ["r²SCAN ground state, with core levels and field gradients, in VASP, 2 runs (168 atoms): 820 to 1,333 s each on 16 vCPUs (AMD EPYC).", "LAK ground state, with core levels and field gradients, in VASP (168 atoms): 984 s on 16 vCPUs (AMD EPYC).", "HSE06 ground state, with core levels and field gradients, in VASP (168 atoms): 3,084 s on 16 vCPUs (Intel Xeon)."]}